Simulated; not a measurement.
{"formula": "Cu13Fe2Ge2S16", "space_group": "P-43m", "property": "orbital make-up of the electronic states", "method": {"name": "r²SCAN, with Löwdin's projections of the states", "program": "our DFT code", "known_error": "In our tests on 61 crystals, our DFT code and VASP agreed within 0.05 eV on a centre and 1 point on a share nine times in ten, but another choice of orbitals often changes a share by 10 to 60% of itself, and typically moves a centre by 0.1 eV, or by 0.3 for an early metal's d and 0.7 for a metal's p."}, "notes": ["Our DFT code projects the states on free atoms' orbitals, made orthogonal by Löwdin's method, and our own script averages over energy, so counts and shares are approximate.", "A shell's centre is the mean energy of the middle 80% of its filled states, over all its element's atoms, and its marks are the means around their 10% and 90% points. Its count includes its share of the bonds, so a formally empty shell has one too.", "Energies are from the Fermi level, and states are counted down to −12 eV, or −17 for Ge 4s, Ge 4p and S 3p. A shell may have gaps between its marks, so its centre is a mean and needn't be a level. Weight in a distant band can pull a mark far out, and the centre too.", "Densities of states are of both spins, and are converged to about 5%, except beside narrow peaks and in dips. Those at the Fermi level are averaged over about 0.1 eV, so beside a steep edge they take in its tail.", "The rest of the states lies in shells that aren't named, such as most elements' outer s, or in no orbital, as between the atoms. Most metals' empty p shells aren't projected on, so their neighbours' counts and shares take in part of that weight.", "The remaining notes are on the crystal's structure and ground state.", "r²SCAN can give a metal moments that are too large, or that the real one lacks, and can choose the wrong order."], "structure": {"cell": {"a": 10.497}, "sites": [["Cu", "1a", 0, 0, 0], ["Cu", "1b", 0.5, 0.5, 0.5], ["Cu", "6f", 0.2507, 0, 0], ["Cu", "6g", 0.2442, 0.5, 0.5], ["Cu", "12h", 0.2554, 0.5, 0], ["Fe", "4e", 0.2528, 0.2528, 0.2528], ["Ge", "4e", 0.7546, 0.7546, 0.7546], ["S", "4e", 0.1287, 0.1287, 0.1287], ["S", "4e", 0.6284, 0.6284, 0.6284], ["S", "12i", 0.1253, 0.1253, 0.6241], ["S", "12i", 0.3733, 0.3733, 0.1263]], "relaxed_in": "r²SCAN", "starting_structure": "a calculated one from the Materials Project"}, "values": {"filled_shells": {"Cu 3d": {"electrons_per_atom": 9.6, "centre_eV": -2.37, "lower_mark_eV": -4.3, "upper_mark_eV": -1.0}, "Fe 3d": {"electrons_per_atom": 6.2, "centre_eV": -3.83, "lower_mark_eV": -5.6, "upper_mark_eV": -1.0}, "Ge 4s": {"electrons_per_atom": 1.3, "centre_eV": -10.55, "lower_mark_eV": -15.2, "upper_mark_eV": -4.9}, "Ge 4p": {"electrons_per_atom": 2.1, "centre_eV": null, "lower_mark_eV": null, "upper_mark_eV": -2.0}, "S 3p": {"electrons_per_atom": 4.8, "centre_eV": -3.93, "lower_mark_eV": -6.0, "upper_mark_eV": -0.7}}, "states_at_the_fermi_level_per_eV_per_atom": 0.38, "mean_states_per_eV_per_atom_in_ranges_from_the_fermi_level": {"−1.5 to 0 eV": 0.94, "−0.3 to 0 eV": 0.65, "0 to 0.3 eV": 0.26, "0 to 1.5 eV": 0.27}, "shares_at_the_fermi_level_percent": {"S 3p": 51, "Cu 3d": 43, "Fe 3d": 2, "the rest": 4}, "states_at_the_fermi_level_per_eV_per_atom_of_its_element": {"Cu 3d": 0.41, "Fe 3d": 0.15, "Ge 4s": 0.005, "Ge 4p": 0.02, "S 3p": 0.4}}, "ground_state": {"method": "r²SCAN", "program": "our DFT code", "energy_above_hull_meV_per_atom": 31, "magnetic_order": "ferromagnetic"}, "notes_on_the_results": {"notes": ["Part of Ge 4p lies far down, among the s bands, which pull its lower mark down to −14.0 eV, and can pull its centre too, which comes out at −7.07 eV, so neither is given as a value.", "Within 1.5 eV of the Fermi level the density of states, per eV and atom and averaged over about 0.1 eV, is highest (1.43) at −1.45 eV. It stays above half of that from −2.78 to −0.38 eV, which reaches beyond those 1.5 eV. Within 1.5 eV of the Fermi level it is lowest (0.17) at +0.50 eV."]}, "run_times": {"this_property": ["Our DFT code, r²SCAN single point with density of states (66 atoms, 4×4×4 k-mesh, 7×7×7 k-mesh for the density of states, spin-polarised): 44 min on 16 vCPUs (Intel Xeon)."]}}